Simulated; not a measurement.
{"series": "Ions by the loss of O2CH from Mo(O2CH)ₙ, in the gas", "what_changes": "the number of O2CH ligands, n", "about": "These values are gathered from the members' own records, and the series may have further members that aren't given here. A pair of members is compared in the methods that have both. The methods disagree on it if two put it in opposite orders, each by more than any stated margin, and it's otherwise too close to tell if one is within that margin. Signs are counted likewise. A percentage is null where the mean size is within the margin. Agreement between methods doesn't show that they're right.", "quantities": [{"quantity": "the threshold at 0 K of dissociative attachment, with the electron on what is lost, in eV", "methods_and_checks": ["A threshold is the least energy that an electron has to bring for the parts at rest, with no barrier or resonance calculated, and a negative one means that the step gives out energy. Single points in PySCF, in a triple-zeta basis with diffuse functions (quadruple zeta for CCSD(T)), on ωB97X-D3(BJ) structures, with a shared spin–orbit shift and, unless the value is vertical, zero-point energy. A member may never have been made. Each ion has the lowest form that any start reached. Other isomers weren't searched for, and may lie lower. Thresholds of attachment aren't checked against measurements."], "members": [{"member": "e⁻ + Mo(O2CH) → Mo + O2CH⁻", "ωB97M-V": 0.3, "PBE0-D3(BJ)": 0.17, "r²SCAN-D4": 0.2, "B2GP-PLYP-D3(BJ)": 0.32, "CCSD(T)": 0.23}, {"member": "e⁻ + Mo(O2CH)2 → Mo(O2CH) + O2CH⁻", "ωB97M-V": 2.0, "PBE0-D3(BJ)": 1.92, "r²SCAN-D4": 1.9, "B2GP-PLYP-D3(BJ)": 2.06, "CCSD(T)": 2.1}, {"member": "e⁻ + Mo(O2CH)3 → Mo(O2CH)2 + O2CH⁻", "ωB97M-V": 0.73, "PBE0-D3(BJ)": 0.61, "r²SCAN-D4": 0.78, "B2GP-PLYP-D3(BJ)": 0.67}], "agreement": {"margin": 0.05, "all methods": {"on_each_member's_sign": {"agree": 3, "disagree": 0}, "on_each_pair's_order": {"agree": 3, "disagree": 0}}, "PBE0-D3(BJ) against ωB97M-V": {"on_each_member's_sign": {"agree": 3, "disagree": 0}, "on_each_pair's_order": {"agree": 3, "disagree": 0}, "mean_difference": -0.11, "mean_absolute_difference_as_percent_of_the_mean_size": 10.9, "mean_absolute_difference_in_changes_between_members_as_percent_of_their_mean_size": 2.9}, "r²SCAN-D4 against ωB97M-V": {"on_each_member's_sign": {"agree": 3, "disagree": 0}, "on_each_pair's_order": {"agree": 3, "disagree": 0}, "mean_difference": -0.05, "mean_absolute_difference_as_percent_of_the_mean_size": 8.3, "mean_absolute_difference_in_changes_between_members_as_percent_of_their_mean_size": 8.8}, "B2GP-PLYP-D3(BJ) against ωB97M-V": {"on_each_member's_sign": {"agree": 3, "disagree": 0}, "on_each_pair's_order": {"agree": 3, "disagree": 0}, "mean_difference": 0.00667, "mean_absolute_difference_as_percent_of_the_mean_size": 4.6, "mean_absolute_difference_in_changes_between_members_as_percent_of_their_mean_size": 7.1}, "CCSD(T) against ωB97M-V": {"on_each_member's_sign": {"agree": 2, "disagree": 0}, "on_each_pair's_order": {"agree": 1, "disagree": 0}, "mean_difference": 0.015, "mean_absolute_difference_as_percent_of_the_mean_size": 7.4, "mean_absolute_difference_in_changes_between_members_as_percent_of_their_mean_size": 10.0}}}, {"quantity": "the threshold at 0 K of dissociative ionisation, in eV", "methods_and_checks": ["A threshold is the least energy that an electron has to bring for the parts at rest, with no barrier or resonance calculated, and a negative one means that the step gives out energy. Single points in PySCF, in a triple-zeta basis with diffuse functions (quadruple zeta for CCSD(T)), on ωB97X-D3(BJ) structures, with a shared spin–orbit shift and, unless the value is vertical, zero-point energy. A member may never have been made. Each ion has the lowest form that any start reached. Other isomers weren't searched for, and may lie lower. The check that follows covers only the members that are marked as within it. On 16 measured thresholds of dissociative ionisation (of halomethanes, three hydrides and three carbonyls), ωB97M-V is off by a mean of 0.25 eV (2.1%), which passes the limit of 3% that was set beforehand, as do its trends."], "members": [{"member": "e⁻ + Mo(O2CH) → Mo⁺ + O2CH + 2 e⁻", "ωB97M-V": 10.71, "PBE0-D3(BJ)": 10.7, "r²SCAN-D4": 10.88, "B2GP-PLYP-D3(BJ)": 10.9, "CCSD(T)": 10.89}, {"member": "e⁻ + Mo(O2CH)2 → Mo(O2CH)⁺ + O2CH + 2 e⁻", "ωB97M-V": 12.21, "PBE0-D3(BJ)": 12.04, "r²SCAN-D4": 11.95, "B2GP-PLYP-D3(BJ)": 12.38, "CCSD(T)": 12.42}, {"member": "e⁻ + Mo(O2CH)3 → Mo(O2CH)2⁺ + O2CH + 2 e⁻", "ωB97M-V": 12.16, "PBE0-D3(BJ)": 11.87, "r²SCAN-D4": 11.81, "B2GP-PLYP-D3(BJ)": 12.23}], "agreement": {"margin": 0.05, "all methods": {"on_each_member's_sign": {"agree": 3, "disagree": 0}, "on_each_pair's_order": {"agree": 2, "disagree": 0, "too_close_to_tell": 1}}, "PBE0-D3(BJ) against ωB97M-V": {"on_each_member's_sign": {"agree": 3, "disagree": 0}, "on_each_pair's_order": {"agree": 2, "disagree": 0, "too_close_to_tell": 1}, "mean_difference": -0.157, "mean_absolute_difference_as_percent_of_the_mean_size": 1.3, "mean_absolute_difference_in_changes_between_members_as_percent_of_their_mean_size": 18.7}, "r²SCAN-D4 against ωB97M-V": {"on_each_member's_sign": {"agree": 3, "disagree": 0}, "on_each_pair's_order": {"agree": 2, "disagree": 0, "too_close_to_tell": 1}, "mean_difference": -0.147, "mean_absolute_difference_as_percent_of_the_mean_size": 2.2, "mean_absolute_difference_in_changes_between_members_as_percent_of_their_mean_size": 34.7}, "B2GP-PLYP-D3(BJ) against ωB97M-V": {"on_each_member's_sign": {"agree": 3, "disagree": 0}, "on_each_pair's_order": {"agree": 2, "disagree": 0, "too_close_to_tell": 1}, "mean_difference": 0.143, "mean_absolute_difference_as_percent_of_the_mean_size": 1.2, "mean_absolute_difference_in_changes_between_members_as_percent_of_their_mean_size": 8.0}, "CCSD(T) against ωB97M-V": {"on_each_member's_sign": {"agree": 2, "disagree": 0}, "on_each_pair's_order": {"agree": 1, "disagree": 0}, "mean_difference": 0.195, "mean_absolute_difference_as_percent_of_the_mean_size": 1.7, "mean_absolute_difference_in_changes_between_members_as_percent_of_their_mean_size": 2.0}}}, {"quantity": "the threshold at 0 K of dissociative attachment, with the electron on what remains, in eV", "methods_and_checks": ["A threshold is the least energy that an electron has to bring for the parts at rest, with no barrier or resonance calculated, and a negative one means that the step gives out energy. Single points in PySCF, in a triple-zeta basis with diffuse functions (quadruple zeta for CCSD(T)), on ωB97X-D3(BJ) structures, with a shared spin–orbit shift and, unless the value is vertical, zero-point energy. A member may never have been made. Each ion has the lowest form that any start reached. Other isomers weren't searched for, and may lie lower. Thresholds of attachment aren't checked against measurements."], "members": [{"member": "e⁻ + Mo(O2CH) → Mo⁻ + O2CH", "ωB97M-V": 3.18, "PBE0-D3(BJ)": 3.16, "r²SCAN-D4": 3.08, "B2GP-PLYP-D3(BJ)": 3.37, "CCSD(T)": 3.1}, {"member": "e⁻ + Mo(O2CH)2 → Mo(O2CH)⁻ + O2CH", "note": "The quintet of Mo(O2CH)⁻ lies too close to its septet to be sure of its spin.", "ωB97M-V": 4.52, "PBE0-D3(BJ)": 4.24, "r²SCAN-D4": 4.06, "B2GP-PLYP-D3(BJ)": 4.71, "CCSD(T)": 4.59}, {"member": "e⁻ + Mo(O2CH)3 → Mo(O2CH)2⁻ (rearranged) + O2CH", "note": "Mo(O2CH)2⁻ has 2 stretched or broken Mo–O bonds (3.10 Å). So this value isn't comparable with an intact ion's. The quartet of Mo(O2CH)2⁻ lies too close to its sextet to be sure of its spin.", "ωB97M-V": 3.63, "PBE0-D3(BJ)": 3.22, "r²SCAN-D4": 3.25, "B2GP-PLYP-D3(BJ)": 3.63}], "agreement": {"margin": 0.05, "all methods": {"on_each_member's_sign": {"agree": 3, "disagree": 0}, "on_each_pair's_order": {"agree": 3, "disagree": 0}}, "PBE0-D3(BJ) against ωB97M-V": {"on_each_member's_sign": {"agree": 3, "disagree": 0}, "on_each_pair's_order": {"agree": 3, "disagree": 0}, "mean_difference": -0.237, "mean_absolute_difference_as_percent_of_the_mean_size": 6.3, "mean_absolute_difference_in_changes_between_members_as_percent_of_their_mean_size": 29.1}, "r²SCAN-D4 against ωB97M-V": {"on_each_member's_sign": {"agree": 3, "disagree": 0}, "on_each_pair's_order": {"agree": 3, "disagree": 0}, "mean_difference": -0.313, "mean_absolute_difference_as_percent_of_the_mean_size": 8.3, "mean_absolute_difference_in_changes_between_members_as_percent_of_their_mean_size": 26.9}, "B2GP-PLYP-D3(BJ) against ωB97M-V": {"on_each_member's_sign": {"agree": 3, "disagree": 0}, "on_each_pair's_order": {"agree": 3, "disagree": 0}, "mean_difference": 0.127, "mean_absolute_difference_as_percent_of_the_mean_size": 3.4, "mean_absolute_difference_in_changes_between_members_as_percent_of_their_mean_size": 14.2}, "CCSD(T) against ωB97M-V": {"on_each_member's_sign": {"agree": 2, "disagree": 0}, "on_each_pair's_order": {"agree": 1, "disagree": 0}, "mean_difference": -0.005, "mean_absolute_difference_as_percent_of_the_mean_size": 1.9, "mean_absolute_difference_in_changes_between_members_as_percent_of_their_mean_size": 11.2}}}]}